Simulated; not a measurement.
{"formula": "MgBeSe2", "space_group": "I-42d", "property": "point defect", "of": {"defect": "Mg on Be's site"}, "method": {"name": "r²SCAN supercell at one k-point, searched from several starting structures in PBEsol, corrected for its size, and set against HSE06's band edges", "program": "VASP 6.6.1, with our DFT code for the band edges and the permittivity, and pydefect 0.10.1 for the correction"}, "notes": ["Charges from +2 to −2 were calculated, in a supercell of 48 atoms whose images lie 10.4 Å apart. There, at one mean-value k-point, away from Γ, VASP relaxed 18 defect structures with PBEsol, and then, with r²SCAN, the best at each charge that the defect held. A relaxation stops, often at its first step in the second functional, once it is predicted to gain under 4 meV more in the first or 8 meV in the second, and that gain is counted. One that runs out of steps may have up to 50 meV left. The size correction (after Kumagai and Oba) uses a static permittivity of 7.5 to 7.7 by axis.", "An electron that might trap itself beside it wasn't sought. Only the nearest neighbours are listed, so longer bonds may be left out. HSE06 often makes so wide a gap too narrow, by a few tenths of an eV or, in the widest, by over 2 eV, so levels may lie further from one edge or both than is given, and one just inside the true gap may be missed. The edges' error also passes into the formation energies of charged states, and of those with a shallow or localised carrier.", "The remaining notes are on the crystal's structure and ground state.", "The gap in r²SCAN is typically 20 to 30% too narrow, by our tests."], "caution": "Some of these results are doubtful; see the notes after them.", "structure": {"cell": {"a": 5.644, "c": 10.715}, "sites": [["Mg", "4a", 0, 0, 0], ["Be", "4b", 0, 0, 0.5], ["Se", "8d", 0.2962, 0.25, 0.125]], "relaxed_in": "r²SCAN", "starting_structure": "a calculated one from the Alexandria database"}, "values": {"host_band_gap_eV": 3.65, "stable_charges": [0], "transition_levels": [], "formation_energy_with_fermi_level_at_valence_band_top_eV": {"0": 0.18}, "formation_energy_with_fermi_level_in_mid_gap_eV": 0.18, "growth_for_these_energies": {"favours_the_defect": "most", "chemical_potentials_from_elements_at_0_K_eV": {"Mg": -1.07, "Be": 0.0}, "in_equilibrium_with": ["the phases into which the crystal would decompose, in its place", "solid BeSe from the Materials Project", "solid MgSe from the Materials Project"]}}, "ground_state": {"method": "r²SCAN", "program": "our DFT code", "energy_above_hull_meV_per_atom": 44, "magnetic_order": "none"}, "notes_on_the_results": {"notes": ["Aligned by the mean electrostatic potential, HSE06's valence-band top lies 0.34 eV below r²SCAN's, and its conduction-band bottom 0.06 eV above r²SCAN's, whose gap is 3.26 eV with the supercell's settings. Unless it is said below, a deep level stays put while those edges move, so its depth changes by that edge's shift.", "The defect is neutral at every Fermi level, with no level in the gap.", "At a charge of 0, it has 4 Se at 2.49 Å, where Be had 4 Se at 2.26 Å.", "These energies put the crystal 44 meV per atom above its competing phases of other formulas, so it is taken as level with them, which narrows the chemical potentials' range or fixes them.", "With the Fermi level at the valence-band top, the formation energy is 1.21 eV at a charge of +2 and 8.93 eV at −2. By these runs those charges are never stable, and in a larger cell the defect may not keep them."], "on_the_method": {"known_error": "This sort of defect wasn't checked systematically, but donors' levels deeper than 0.1 eV were 0.4 eV from measured ones on average, and anion vacancies' 0.6 eV; formation energies were 0.5 eV off for Schottky and Frenkel pairs, nearly all in halides, and a like calculation of neutral oxygen vacancies was 0.8 eV off."}}, "run_times": {"this_property": ["Our DFT code, r²SCAN single point (8 atoms, 75 k-points): 3 s on 4 vCPUs (Intel Xeon 6975P-C).", "Our DFT code, HSE06 single point with band energies (8 atoms, 32 k-points, bands at 1 k-point): 23 s on 16 vCPUs (AMD EPYC).", "Our DFT code, r²SCAN single point with band energies (8 atoms, 5×5×5 k-mesh, bands at 4 k-points): 10 s on 4 vCPUs (AMD EPYC).", "Our DFT code, r²SCAN DFPT Γ-point phonons, permittivity and Born charges with their ground state (8 atoms, 75 k-points, further k-points of its own for the field's response): 20 s on 16 vCPUs (AMD EPYC).", "pydefect, finite-size charge corrections, 19 runs: 2 to 4 s each on 4 vCPUs (AMD EPYC), summing to 59 s.", "Its runs, timed or not, include those on the perfect crystal, and any on an element, but not those behind its hull of competing phases."]}}